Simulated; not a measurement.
{"title": "Diffusion of Li through Ta, by vacancies", "series": ["Guests in Ta, on the host's site", "Li in elemental metals, on the host's site"], "method": "Plane-wave PAW DFT in our DFT code, in a neutral periodic cell of the ideal crystal, of fixed size, at 0 K, with no zero-point energy or spin–orbit coupling. The learned potential PET-OMat-S 1.0 proposed starting structures, and gives none of the values. r²SCAN relaxed them with quicker settings: a 2×2×2 k-mesh, a smearing of 0.2 eV, coarser grids, larger cores for a host's late metals, and plane waves that fade out around 390 eV. r²SCAN's energies are single points at those structures, on a 5×5×5 mesh (interpolated from a coarser one) with that cutoff at 390 eV and a search for lower electronic and magnetic states, and are extrapolated from a smearing of 0.1 eV to none. PBEsol, RPBE and optB86b-vdW gave single points on the coarse mesh, with spin only where r²SCAN has moments and with those structures stretched to each one's own lattice, and take r²SCAN's correction for the mesh. Tantalum has 13 valence electrons.", "search": "The potential found 4 forms and tried 22 paths between them. r²SCAN then made 4 relaxations, screened the saddles that could matter by single points, and made 3 climbing-image elastic bands, from bent starts. No saddle's vibrations were calculated. The search allows one vacancy, within 5.2 Å of the guest, and at most one host atom on a wrong site, so it leaves out clusters of vacancies. This is diffusion through the perfect lattice, while in a real film grain boundaries are often much faster.", "definitions": "The migration barrier is the highest saddle of the lowest path found on which the guest can travel without end, over the defect's lowest form. The pair has to travel as a whole, so the vacancy must also get round the guest, or leave it and come back. A binding energy is positive where the two attract. The activation energies are the highest saddle over the lone guest on its site, with and without the cost of making the vacancy, and hold at low temperature while few guests are paired. But where a vacancy costs less than the binding energy, most guests on these sites are paired in equilibrium, so the one with equilibrium vacancies counts from the pair, and equals the migration barrier. Clusters aren't allowed for. A guest that prefers another sort of site has to pay that difference too. A removed host atom joins the host. A relaxation volume is by how much the defect would swell a free crystal, and directions are on the conventional cell's three axes.", "known_errors": "Against measurements, the main method's activation energies were 7% off on average (0.23 eV, and at worst 32% too low, for Pt in Pt) for self-diffusion in 9 metals, and 6% off on average (0.22 eV, and at worst 17% too high, for Al in Zr) for 14 solutes in Ni, W, Ti and Zr. Differences between guests in one host were off by 0.28 eV, which is 74% of their mean size, and 10 of the 11 over 0.3 eV had the right sign. That misses our mark for the differences. The barrier wasn't checked apart from the other terms. In tests, a final mesh 1.6 times as dense moved 9 barriers by 0.01 eV on average (0.4% of their size, and 0.03 eV at most), and 21 vacancies' formation energies by 0.03 eV on average (1.4% of their size, and 0.13 eV at most). Cells of twice the size moved 14 barriers by 0.09 eV on average (3.0% of their size, and 0.39 eV at most), and 12 vacancies' formation energies by 0.07 eV on average (2.3% of their size, and 0.29 eV at most). VASP in our DFT code's place moved 7 barriers by 0.01 eV on average (0.3% of their size, and 0.02 eV at most), and 4 vacancies' formation energies by 0.01 eV on average (0.3% of their size, and 0.02 eV at most). The search can miss a lower path or form. Of 53 routes that a test searched again, twice as hard and with other potentials, 4 ended with a saddle or a resting form over 0.1 eV lower, and 2 with one that much higher, by up to 23% of the barrier. Binding energies are less sure in proportion. The denser mesh moved 7 of them by 0.03 eV on average (9% of their size, and 0.06 eV at most), and the larger cells moved 10 by 0.04 eV (10%, and 0.14 eV at most).", "host": {"name": "Ta", "structure": "body-centred cubic", "space_group": "Im-3m (229)", "r²SCAN lattice constants, Å": [3.305, 3.305, 3.305], "r²SCAN bulk modulus, GPa": 201, "supercell": "108 sites, at least 14.02 Å from their images"}, "values": {"migration barrier, eV": {"r²SCAN": 0.9, "PBEsol": 0.83, "RPBE": 0.8, "optB86b-vdW": 0.83}, "vacancy's formation energy, eV": {"r²SCAN": 3.17, "PBEsol": 3.27, "RPBE": 2.95, "optB86b-vdW": 3.19}, "activation energy with equilibrium vacancies, eV": {"r²SCAN": 3.79, "PBEsol": 3.85, "RPBE": 3.5, "optB86b-vdW": 3.76}, "binding energy of the lowest pair, eV": {"r²SCAN": 0.27, "PBEsol": 0.25, "RPBE": 0.25, "optB86b-vdW": 0.26}, "activation energy at a fixed concentration of vacancies, eV": {"r²SCAN": 0.63, "PBEsol": 0.58, "RPBE": 0.56, "optB86b-vdW": 0.57}, "r²SCAN binding energy of a pair 4.67 Å apart, partly with the quicker settings, eV": 0.06, "the path's highest hop that moves the guest": {"in which": "the guest moves 2.58 Å", "its top over the lowest pair, eV": {"r²SCAN": 0.42, "PBEsol": 0.34, "RPBE": 0.38, "optB86b-vdW": 0.34}}, "directions": "That barrier is for travel in all three dimensions.", "agreement": "r²SCAN, PBEsol, RPBE and optB86b-vdW put the migration barrier from 0.80 to 0.90 eV, a spread of 11% of r²SCAN's value."}, "rates": {"about": "Each is log₁₀ of a rate in s⁻¹, as ν exp(−E/kT) with that functional's energy. ν is 1.9 THz, the frequency in a sine-shaped well of the limiting hop's r²SCAN height, length and mass. That leaves out the entropy and the number of equivalent hops, which can add two or more decades, and an error of 0.1 eV is 0.75 decades at 400 °C.", "one pair's passages over the highest saddle": {"100 °C": {"r²SCAN": 0.1, "PBEsol": 1.1, "RPBE": 1.5, "optB86b-vdW": 1.1}, "400 °C": {"r²SCAN": 5.5, "PBEsol": 6.1, "RPBE": 6.3, "optB86b-vdW": 6.1}, "800 °C": {"r²SCAN": 8.1, "PBEsol": 8.4, "RPBE": 8.5, "optB86b-vdW": 8.4}}, "one guest atom's, with equilibrium vacancies": {"100 °C": {"r²SCAN": -38.9, "PBEsol": -39.7, "RPBE": -35.0, "optB86b-vdW": -38.4}, "400 °C": {"r²SCAN": -16.1, "PBEsol": -16.5, "RPBE": -14.0, "optB86b-vdW": -15.8}, "800 °C": {"r²SCAN": -5.5, "PBEsol": -5.8, "RPBE": -4.2, "optB86b-vdW": -5.4}}}, "the lowest form, in r²SCAN": {"form": "The guest is on a site of Ta, 0.12 Å from its centre. Empty site: Ta (3.4 Å from the guest).", "guest's nearest atoms' distances, Å": {"Ta": [2.82, 2.82, 2.82, 2.83, 2.86, 2.86, 2.86, 2.87, 3.19, 3.29, 3.29, 3.29, 3.29]}, "guest's Bader charge, e": 0.82, "guest's Bader volume, Å³": 3.1, "guest's moment, μB": 0.0, "relaxation volume, Å³": -11.3, "atoms around the guest (x y z from it, Å)": "Ta -1.54 -1.67 1.67; Ta -1.54 1.67 1.67; Ta -1.54 1.67 -1.68; Ta -1.54 -1.68 -1.67; Ta 1.87 -1.54 1.53; Ta 1.86 1.54 1.54; Ta 1.87 1.54 -1.54; Ta 1.86 -1.54 -1.54; Ta -3.19 0.00 0.00; Ta 0.14 3.29 0.00; Ta 0.14 0.00 3.29; Ta 0.14 0.00 -3.29; Ta 0.14 -3.29 0.00"}, "the highest saddle, in r²SCAN": {"on a hop in which": "an atom of Ta moves 2.56 Å", "that atom's nearest atoms' distances, Å": {"Ta": [2.77, 2.78, 2.79, 2.79, 2.83, 3.36, 3.44, 3.44, 3.46, 3.46, 3.47], "Li": [2.78]}, "guest's nearest atoms' distances, Å": {"Ta": [2.78, 2.81, 2.81, 2.82, 2.83, 2.85, 2.95, 2.95, 3.22, 3.24, 3.24, 3.31, 3.31]}, "guest's Bader charge, e": 0.82, "guest's Bader volume, Å³": 3.1, "guest's moment, μB": 0.0, "relaxation volume, Å³": -10.9, "atoms around the guest (x y z from it, Å)": "Ta 2.53 0.81 -0.81; Ta -1.54 -1.64 -1.68; Ta -1.54 1.68 1.65; Ta -1.61 1.64 -1.64; Ta 1.85 -1.51 1.51; Ta -1.58 -1.67 1.68; Ta 1.75 -1.72 -1.63; Ta 1.75 1.63 1.72; Ta -3.22 0.00 0.01; Ta 0.20 0.09 -3.24; Ta 0.20 3.24 -0.09; Ta 0.08 -3.31 0.02; Ta 0.08 -0.02 3.31"}, "path": {"about": "Energies here are r²SCAN's with the quicker settings, over form A, which is the lowest with the final ones. These hops can be repeated without end, and each round advances the guest by 1.65 Å along [0 1 0] on average.", "forms": {"A": {"energy, eV": 0.0, "form": "The guest is on a site of Ta, 0.12 Å from its centre. Empty site: Ta (3.4 Å from the guest)."}, "B": {"energy, eV": 0.05, "form": "The guest is on a site of Ta, 0.14 Å from its centre. Empty site: Ta (2.7 Å from the guest)."}}, "hops": [{"from": "A", "to": "B", "in which": "an atom of Ta moves 2.56 Å", "top, eV": 0.87}, {"from": "B", "to": "B", "in which": "the guest moves 2.58 Å", "top, eV": 0.37}, {"from": "B", "to": "A", "in which": "an atom of Ta moves 2.56 Å", "top, eV": 0.87}]}, "run_times": ["r²SCAN relaxation of the perfect supercell, in our DFT code (108 atoms): 93 s on 16 vCPUs (AMD EPYC).", "r²SCAN single points at the full cutoff, on the fine mesh with a search for lower electronic states, and on the coarse mesh, in our DFT code, 8 runs (107 to 108 atoms): 811 to 3,980 s each on 16 vCPUs (AMD EPYC, Intel Xeon).", "single points in PBEsol, RPBE, optB86b-vdW, in our DFT code, 4 runs (107 to 108 atoms): 147 to 1,695 s each on 8 vCPUs (AMD EPYC, Intel Xeon).", "relaxations of a reference crystal or molecule in each functional, in our DFT code, 4 runs (1 to 2 atoms): 5 to 13 s each on 8 vCPUs (AMD EPYC).", "a search for forms and paths with the learned potential PET-OMat-S 1.0, which only proposes structures (107 atoms): 150 s on 8 vCPUs (Intel Xeon).", "a stretch of the search for the lowest path, which is many r²SCAN relaxations and elastic bands, in our DFT code, 2 runs (107 atoms): 588 to 3,263 s each on 16 vCPUs (AMD EPYC 9755, Intel Xeon).", "a search for single sites' forms with the learned potential PET-OMat-S 1.0, which only proposes structures, 2 runs (107 to 108 atoms): 32 to 107 s each on 4 vCPUs (AMD EPYC).", "r²SCAN relaxations of one site, in our DFT code, 2 runs (107 to 108 atoms): 90 to 182 s each on 8 vCPUs (AMD EPYC)."]}